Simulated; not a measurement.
{"formula": "Ba4Nb2WO12", "space_group": "R3m", "property": "relaxed structure and formation energy", "method": {"name": "r²SCAN", "program": "dft", "known_error": "On oxides and halides in our tests, it missed measured formation enthalpies by 0.07 eV per atom and volumes by 1% on average. Its competing phases and elements may have used one too. Put on one zero, their energies agreed within 0.13 meV per atom in nine of ten, but about one magnetic run in fifty ended in another state."}, "notes": ["A learned potential took the relaxation's first steps, and DFT finished it. No distortion of lower symmetry was looked for, except any that an order of spins or orbitals brings, so the crystal may be unstable against one.", "The values with spin–orbit coupling rest on a further run, with no atom moved. All the others leave it out.", "The hull is built from a list of measured and predicted phases of these elements, in the same method. Most of those were relaxed by a learned potential and then loosely by DFT, which in a few left the potential's cell as it was.", "In our tests the cohesive energies of 22 transition metals missed by 0.4 eV per atom on average, and a compound carries its elements' errors in proportion.", "A label such as Ba1 counts that element's sites, in the structure's order.", "The formation energy is relative to bcc Ba, bcc Nb, bcc W and O₂ molecules.", "Our list of phases has no other structure of this formula, so none was compared.", "The relaxed crystal is itself among the listed phases, one from the Materials Project.", "In a wide-gap oxide of Ti, V, Nb, Ta, Mo or W, the gap in r²SCAN is typically 0 to 15% below the measured edge of absorption, by our tests."], "values": {"formation_energy_eV_per_atom": -3.105, "energy_above_hull_meV_per_atom": 0, "cohesive_energy_eV_per_atom": 6.42, "band_gap_eV": 3.21, "gap_is_direct": true, "least_direct_gap_eV": 3.21, "density_g_per_cm3": 6.78, "volume_Å3_per_atom": 14.31, "magnetic_order": "none", "formation_energy_with_spin_orbit_eV_per_atom": -3.102, "band_gap_with_spin_orbit_eV": 3.17, "least_direct_gap_with_spin_orbit_eV": 3.17, "dimensions_of_bonding": 3, "is_polar": true, "nearest_neighbours_Å": {"W–O": 1.81, "Nb–O": 1.85, "Ba–O": 2.73}, "neighbours": {"Ba1 and Ba4": "12 O at 2.73 to 2.93 Å [BaO₁₂ cuboctahedron]", "Ba2 and Ba3": "12 O at 2.76 to 3.15 Å [BaO₁₂ anticuboctahedron]", "Nb1": "6 O (3 at 1.95 and 3 at 2.07 Å) [NbO₆ octahedron]", "Nb2": "6 O (3 at 1.85 and 3 at 2.24 Å) [NbO₆ octahedron, uneven bonds, angles 82 to 101°]", "W": "6 O (3 at 1.81 and 3 at 2.10 Å) [WO₆ octahedron, uneven bonds, angles 86 to 98°]", "O1": "2 Nb at 1.95 and 2.24 Å (173° apart) and 4 Ba (1 at 2.87, 2 at 2.90 and 1 at 3.15 Å)", "O2": "1 Nb at 1.85 Å and 4 Ba (1 at 2.73, 1 at 2.76 and 2 at 2.92 Å)", "O3": "1 Nb at 2.07 Å, 1 W at 2.10 Å (Nb–O–W 177°) and 4 Ba (2 at 2.89, 1 at 2.93 and 1 at 3.14 Å)", "O4": "1 W at 1.81 Å and 4 Ba (1 at 2.77, 1 at 2.85 and 2 at 2.93 Å)"}, "shortest_distances_of_other_pairs_Å": {"Ba–Nb": 3.56, "Ba–W": 3.57, "Ba–Ba": 3.79}, "lowest_mixture_of_other_formulas": [{"formula": "Ba5Nb4O15", "space_group": "P-3m1", "share_of_atoms": 0.632, "formation_energy_eV_per_atom": -3.21, "structure_is_from": "the Materials Project"}, {"formula": "Ba3W2O9", "space_group": "R-3c", "share_of_atoms": 0.368, "formation_energy_eV_per_atom": -2.919, "structure_is_from": "the Materials Project"}], "energy_above_that_mixture_meV_per_atom": -2}, "structure": {"cell": {"a": 5.785, "c": 28.143}, "sites": [["Ba", "3a", 0, 0, 0], ["Ba", "3a", 0, 0, 0.1532], ["Ba", "3a", 0, 0, 0.4232], ["Ba", "3a", 0, 0, 0.5792], ["Nb", "3a", 0, 0, 0.2898], ["Nb", "3a", 0, 0, 0.7127], ["W", "3a", 0, 0, 0.8678], ["O", "9b", 0.1631, 0.8369, 0.3277], ["O", "9b", 0.1637, 0.8363, 0.7428], ["O", "9b", 0.1645, 0.8355, 0.9141], ["O", "9b", 0.1753, 0.8247, 0.503]], "relaxed_in": "r²SCAN", "before_relaxation": {"source": "a calculated one from the Materials Project", "space_group": "R3m", "cell": {"a": 5.872, "c": 28.615}, "sites": [["Ba", "3a", 0, 0, 0], ["Ba", "3a", 0, 0, 0.1535], ["Ba", "3a", 0, 0, 0.4234], ["Ba", "3a", 0, 0, 0.5773], ["Nb", "3a", 0, 0, 0.2896], ["Nb", "3a", 0, 0, 0.7119], ["W", "3a", 0, 0, 0.8681], ["O", "9b", 0.163, 0.837, 0.3266], ["O", "9b", 0.1639, 0.8361, 0.7417], ["O", "9b", 0.1641, 0.8359, 0.913], ["O", "9b", 0.1746, 0.8254, 0.5021]]}}, "notes_on_the_results": {"notes": ["Through its 12 O, each Ba shares faces with 7 Ba, 1 to 6 Nb and 0 to 3 W, and corners with 9 Ba, 0 to 3 Nb and 0 to 3 W. Through its 6 O, Nb1 shares faces with 8 Ba, and corners with 3 Nb (Nb–O–Nb 173°) and 3 W. Through its 6 O, Nb2 shares faces with 7 Ba, and corners with 3 Ba and 3 Nb (Nb–O–Nb 173°). Through its 6 O, W shares faces with 7 Ba, and corners with 3 Ba and 3 Nb.", "No moments survive from a start with parallel spins.", "The band gap is direct, at Γ."]}, "run_times": {"relaxation_and_ground_state": ["r²SCAN single point, 3 runs (19 atoms): from 8 s (25 k-points) to 25 s (196 k-points) on 4 vCPUs (AMD EPYC), summing to 48 s.", "r²SCAN relaxation (19 atoms, 32 k-points, 6 steps): 16 s on 4 vCPUs (AMD EPYC).", "r²SCAN single point with band energies, 2 runs (19 atoms, 32 k-points): 14 s (bands at 14 k-points) and 20 s (bands at 39 k-points) on 4 vCPUs (AMD EPYC).", "r²SCAN+SOC single point with band energies (19 atoms, 25 k-points, bands at 8 k-points): 15 s on 16 vCPUs (AMD EPYC).", "Together these used 11 vCPU-minutes."]}}